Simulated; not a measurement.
{"formula": "KAg3Se2", "space_group": "C2/m", "property": "quasiparticle band gap", "method": {"name": "G₀W₀ from r²SCAN with the DFT code's correction for the incomplete basis, without phonons or spin–orbit coupling, but for the values that name the coupling", "program": "The DFT code, with the basis correction from", "known_error": "In our tests on 29 compounds of Ag, G₀W₀ from r²SCAN with the basis correction and the self-energy's diagonal alone missed 16 measured band gaps by 0.2 eV on average (by 7% in the median) and by 0.4 at worst, and was too wide in 4 and too narrow in 12. It lay from 0.27 eV below to 0.70 eV above the 13 measured optical gaps, which excitons can lower, and differed from them by 9% in the median. Spin–orbit coupling was included in those tests."}, "notes": ["For the gap with spin–orbit coupling, each band edge is moved as the coupling moves it in r²SCAN.", "Coordinates of k are in the reciprocal axes of the conventional cell."], "caution": "The crystal's structure or ground state is in some doubt; see the notes after the results.", "values": {"band_gap_eV": 0.93, "gap_type": "indirect, but nearly direct", "valence_top_at": "zone-boundary point k = (1, 0, −0.5)", "conduction_bottom_at": "Γ", "least_direct_gap_eV": 1.0, "least_direct_gap_at": "Γ", "numerical_error_eV": 0.26, "quasiparticle_weight_at_valence_top": 0.72, "quasiparticle_weight_at_conduction_bottom": 0.75, "gap_between_the_same_states_in_r²SCAN_eV": 0.31, "gap_between_the_same_states_with_bare_exchange_eV": 5.6, "band_gap_with_spin_orbit_eV": 0.93, "least_direct_gap_with_spin_orbit_eV": 0.96}, "measured": ["Measured: band gap 1.0 eV (powder, UV-vis spectroscopy).", "Measured: optical gap 1.0 eV (roughly, an indirect gap, at an unstated temperature, by UV–vis spectroscopy)."], "structure": {"cell": {"a": 16.548, "b": 4.363, "c": 8.874, "beta": 115.11}, "sites": [["K", "4i", 0.1347, 0, 0.0493], ["Ag", "4i", 0.0574, 0, 0.4048], ["Ag", "4i", 0.3123, 0, 0.563], ["Ag", "4i", 0.4074, 0, 0.3539], ["Se", "4i", 0.2037, 0, 0.7089], ["Se", "4i", 0.4843, 0, 0.79]], "relaxed_in": "r²SCAN", "starting_structure": "a measured one from the Crystallography Open Database"}, "ground_state": {"method": "r²SCAN", "program": "dft", "energy_above_hull_meV_per_atom": 0, "band_gap_eV": 0.31, "magnetic_order": "none"}, "notes_on_the_results": {"notes": ["On 96 k-points, with the screening and the empty bands cut off at 100 eV, G₀W₀'s gap is an unconverged 0.62 eV between the final edge states. Extrapolating the mesh, from 48 and 96 points, changes that by +0.06 eV. The DFT code's own correction for the incomplete basis, taken from two further runs on 48 k-points, one without it and one with it and with the program's own choice of bands and screening cutoff, changes it by +0.24 eV. The numerical error is about ±0.26 eV, mostly from the basis. The basis's share of that error isn't measured for this crystal, but is taken as 40% of the correction, and at least 0.25 eV.", "The compact d levels of Ag converge very slowly with the basis in GW, so where they form a band edge, the gap rests on the DFT code's correction for that basis, and may be off by a few tenths of an eV.", "Spin–orbit coupling changes r²SCAN's gap by under 0.02 eV.", "As is usual, this G₀W₀ takes only the self-energy's diagonal, and linearises the quasiparticle equation. The weights Z are from the runs without the basis correction.", "The DFT code gives the quasiparticle levels and their correction for the basis, and our own scripts extrapolate them in k-points and interpolate them onto a denser mesh of k-points.", "The remaining notes are on the crystal's structure and ground state.", "Learned potentials relaxed some other structures of this formula and put them higher, and DFT didn't calculate them, so one may still be lower."]}, "run_times": {"this_property": ["G₀W₀@r²SCAN quasiparticle energies with their ground state (12 atoms, 10 k-points, 757 bands, 100 eV screening cutoff): 1.7 min on 4 vCPUs (Intel Xeon).", "G₀W₀@r²SCAN quasiparticle energies with their ground state (12 atoms, 24 k-points, 757 bands, 100 eV screening cutoff): 65 s on 16 vCPUs (Intel Xeon).", "G₀W₀@r²SCAN quasiparticle energies with their ground state, 2 runs (12 atoms, 757 bands, 100 eV screening cutoff): 58 s (48 k-points) and 2.2 min (96 k-points) on 60 vCPUs (Intel Xeon).", "r²SCAN single point with band energies, 4 runs (12 atoms, 80 k-points): from 28 s (bands at 18 k-points) to 72 s (bands at 7 k-points) on 4 vCPUs (Intel Xeon), summing to 3.6 min.", "G₀W₀@r²SCAN quasiparticle energies without the basis correction, with their ground state (12 atoms, 48 k-points, 757 bands, 100 eV screening cutoff): 7.3 min on 4 vCPUs (Intel Xeon).", "G₀W₀@r²SCAN quasiparticle energies with the basis correction, with their ground state (12 atoms, 48 k-points, 486 bands, 100 eV screening cutoff): 8.3 min on 4 vCPUs (Intel Xeon).", "r²SCAN+SOC single point with band energies (12 atoms, 60 k-points, with a search for the band edges over many further k-points): 34 s on 16 vCPUs (Intel Xeon).", "Together these used 5.0 vCPU-hours."]}}